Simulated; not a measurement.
{"formula": "V10Si6C", "space_group": "P-31m", "property": "electric field gradients and quadrupole couplings", "method": {"name": "r²SCAN", "program": "dft", "known_error": "In our tests on 74 crystals, none a known magnet or with a U, 83 quadrupole couplings lay typically 10% from the measured ones, but small ones can be far off, and in four salts with nearly degenerate d orbitals Fe's Mössbauer splittings were mostly 1.6 to 3 times too large."}, "notes": ["The gradients are for atoms at rest. Vzz is the tensor's principal value of largest size. A coupling is the size of eQVzz/h, for the isotope's tabulated quadrupole moment Q (Stone, IAEA, INDC(NDS)-0833, 2021). A site's number counts its element's sites in the structure's order.", "The gradients are those of the magnetic state, whose order, uneven filling of the orbitals or slight distortion can give a site a gradient or an asymmetry that the structure's symmetry forbids. Where it makes a site's atoms differ, the largest is given. An NQR line leaves out the hyperfine field of that order, which would split it."], "caution": "Some of these results are doubtful; see the notes after them.", "structure": {"cell": {"a": 7.1, "c": 4.791}, "sites": [["V", "2c", "1/3", "2/3", 0], ["V", "2d", "1/3", "2/3", 0.5], ["V", "6k", 0.2377, 0, 0.2456], ["Si", "6k", 0.4016, 0, 0.7428], ["C", "1a", 0, 0, 0]], "relaxed_in": "r²SCAN", "starting_structure": "a guess, made by putting other elements into another crystal's structure, and relaxing or resizing it with learned potentials"}, "values": {"sites": {"V1": {"Vzz_1e21_V_per_m2": -4.88, "asymmetry": 0.0, "Vzz_axis": "along c (towards a neighbouring V)", "isotope": "51V", "quadrupole_coupling_size_MHz": 6.13, "highest_NQR_line_MHz": 1.31}, "V2": {"Vzz_1e21_V_per_m2": -3.72, "asymmetry": 0.0, "Vzz_axis": "along c (towards a neighbouring V)", "isotope": "51V", "quadrupole_coupling_size_MHz": 4.68, "highest_NQR_line_MHz": 1.0}, "V3": {"Vzz_1e21_V_per_m2": -2.45, "asymmetry": 0.74, "Vzz_axis": "towards a neighbouring C", "isotope": "51V", "quadrupole_coupling_size_MHz": 3.07, "highest_NQR_line_MHz": 0.62}, "Si": {"Vzz_1e21_V_per_m2": -3.64, "asymmetry": 0.97}, "C": {"Vzz_1e21_V_per_m2": -0.44, "asymmetry": 0.0}}}, "ground_state": {"method": "r²SCAN", "program": "dft", "energy_above_hull_meV_per_atom": 0, "magnetic_order": "ferromagnetic", "kind_of_order_is_decided_in_this_method": false}, "notes_on_the_results": {"notes": ["By Löwdin's projections, V1's d orbitals hold 4.12 electrons, and dxy + dx²−y² − (dxz + dyz)/2 − dz² is −0.14, with z along the axis of Vzz; V2's d orbitals hold 4.17 electrons, and dxy + dx²−y² − (dxz + dyz)/2 − dz² is −0.06, with z along the axis of Vzz; V3's d orbitals hold 4.01 electrons, and dxy + dx²−y² − (dxz + dyz)/2 − dz² is +0.02, with z along the axis of Vzz. These counts move charge from anions to cations, so they compare only between sites with like neighbours, and to about 0.03 electron. A positive imbalance makes Vzz more positive, but uneven p orbitals, which aren't counted, often outweigh it.", "At Si and C, a coarser mesh of k-points may change the gradient by up to a quarter, or by 0.04 × 10²¹ V/m² where it is small.", "Where the asymmetry is near 1, Vzz's sign and axis say little.", "The remaining notes are on the crystal's structure and ground state.", "The magnetic order is undecided, since the lowest states are too close to rank with confidence. DFT often gives a metal weak moments that the real one lacks, so this one's may not be real."]}, "run_times": {"this_property": ["r²SCAN single point with electric field gradients, 2 runs (17 atoms, spin-polarised): 63 s (539 k-points) and 96 s (1,053 k-points) on 16 vCPUs (AMD EPYC).", "r²SCAN single point (17 atoms, 539 k-points, spin-polarised): 80 s on 16 vCPUs (AMD EPYC).", "Together these used 64 vCPU-minutes."]}}